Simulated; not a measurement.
{"what": "The least recoil energy that knocks Cl off a surface, as in sputtering and in the ion step of plasma atomic layer etching", "surface": "bare TiN(111), ending in Ti, then modified (N replaced by 3 Cl: 3 in the cell, or 3.2 per nm²)", "kick": "It's given to the Cl atom, along the outward normal.", "series": "Other records change the material, its ending, the modifier, its coverage, the kicked atoms or the angle.", "method": "Born–Oppenheimer molecular dynamics in plane-wave PAW DFT, with r²SCAN in VASP, a cutoff of 400 eV and no dipole correction. It has a shifted 2×2 mesh, Gaussian smearing of 0.2 eV, whose free energy it follows, and the PAW files Cl, N, O and Ti_pv.", "search": "The kicked atoms are given one common velocity, and the rest start still, at 0 K. Velocity Verlet moves them on VASP's forces, with no thermostat and a time step that keeps each move under about 0.1 Å. As bonds stretch, the electrons are solved again from spin-polarised starts, and a lower state is taken. A trial near the threshold then goes back to about where that state became the lower. The energy that it still gains is added to the outward motion of the kicked atoms and their ligands. A trial ends once the leading atom has turned back, or has come clear, with whatever it carries, by 2.5 Å more than the covalent radii's sum and at least 4 Å, or by 0.8 Å less once it's over the whole slab and pulled by under 0.2 eV/Å. One that does neither in 1.6 ps or 700 steps, or that nears the slab's next image, counts as not leaving. One that is clear counts as leaving if it has energy to spare. That is its kinetic energy along the normal, less the binding that remains and the numerical drift of the total energy, of which a hot molecule, or one with atoms that weren't kicked, is charged only its rise's share. The binding comes from the slab and the fragment calculated apart, each neutral and as it stands. Kicks are tried until one that takes it off and one that doesn't lie within 6%. That assumes that a stronger kick never does less, which can fail where the atom runs into others or can take them with it. Where that seemed likely, a weaker kick was tried too.", "limits": "This is one site and one direction, and counts only the first flight. What leaves is taken to be neutral, and the electrons stay in their lowest state that was found. Their total spin is free to change, which a real flight may be too quick for, and would then cost more. There are no vibrations, which would spread the threshold, and no spin–orbit coupling, which would lower it for a heavy open-shell atom. It isn't the ion energy at which sputtering begins, since an ion passes on only part of its energy, and that has to be turned outwards.", "check_against_measurements": "Three thresholds in r²SCAN were checked against electron-beam damage. A threshold's largest part is the energy to free an atom, which was checked by 24 elements' cohesive energies, without zero-point or spin–orbit terms. In r²SCAN those are a mean of 0.36 eV (6%) off, and the differences between elements 0.51 eV (25%), of which 94% have the right sign. The three thresholds meet the marks that were set beforehand, and those differences miss theirs, of 20%. Neither check has a surface of this sort, so it's unchecked.", "slab": "Ti₄₈Cl₉N₃₃O₁₂, over 93 Å². The slab was cut from the bulk crystal, with 7 atomic layers, of which 4 are Ti. The lowest 3 are held at the bulk's places. A held layer of O covers its back. Of the surface before its modification: This slab's lowest state is magnetic in r²SCAN+rVV10, and more weakly so in RPBE, which wasn't checked against a measurement. The modified layer is the lowest, in r²SCAN+rVV10 in our DFT code, of those that learned potentials proposed after 15,193 trial structures. A plasma leaves a layer that is less ordered, and often thicker. Its lattice is r²SCAN+rVV10's, from our DFT code. Its free atoms were relaxed in r²SCAN in VASP, to a largest force of 0.03 eV/Å.", "threshold_in_r²SCAN": {"eV": 4.84, "between_eV": [4.784, 5.047], "found": "where the spare energy vanishes, by interpolation", "the_Cl_leaves_just_above_it_as": "Cl", "ratio_to_the_frozen_removal_energy": 1.03}, "the_kicked_atoms": {"about": "In r²SCAN, before the kick. Bonds are judged by distance, up to 1.25 times the covalent radii's sum, but none is counted between a compound's cations, and only one for an H on a non-metal. Bader's charges scatter by about 0.1 e between like atoms.", "kicked_mass_Da": 35.5, "depth_of_the_Cl_under_the_highest_atom_Å": 0.0, "bonds_to_the_rest_Å": {"Cl–Ti": [2.44, 2.45, 2.49]}, "Bader_charges_e": {"the_kicked_Cl": -0.67, "mean_of_the_atoms_that_hold_it": {"Ti": 1.13}}, "the_slab's_moment_μB": 0.67}, "frozen_removal_energy": {"about": "The energy to take the kicked atoms far away with every atom frozen, theirs and the slab's, as single points on the r²SCAN structure. The slab and the free atoms are each neutral, and each the lowest that a few starting spins led to. The other methods start from r²SCAN's electronic states, and only rVV10 has long-range dispersion. Nothing relaxes, so it's more than a desorption energy.", "eV": {"r²SCAN": 4.69, "r²SCAN+rVV10": 4.89, "PBEsol": 4.96, "RPBE": 3.99}, "the_methods": "agree that it costs energy", "spread_eV": 0.97, "spread_%_of_r²SCAN's": 20.7, "moments_in_r²SCAN_μB": {"free Cl": 1, "the slab that is left": 0.24}}, "trials_in_r²SCAN": [{"kick_eV": 4.784, "outcome": "Cl comes clear, but would fall back", "after_fs": 121, "steps_calculated": 48, "highest_rise_Å": 3.57, "kinetic_energy_along_the_normal_eV": 0.61, "binding_that_remains_eV": 0.7, "spare_eV": -0.06, "drift_of_the_total_energy_%_of_the_kick": -0.7}, {"kick_eV": 5.047, "outcome": "Cl leaves", "after_fs": 116, "steps_calculated": 47, "highest_rise_Å": 3.7, "kinetic_energy_along_the_normal_eV": 0.78, "binding_that_remains_eV": 0.65, "spare_eV": 0.21, "drift_of_the_total_energy_%_of_the_kick": -1.6}, {"kick_eV": 6.866, "outcome": "Cl leaves", "after_fs": 78, "steps_calculated": 41, "highest_rise_Å": 3.66, "kinetic_energy_along_the_normal_eV": 2.68, "binding_that_remains_eV": 0.66, "spare_eV": 2.04, "drift_of_the_total_energy_%_of_the_kick": -0.4}], "the_slowest_flight_that_left": {"about": "In r²SCAN, after the kick of 5.047 eV. The rise, the kinetic energy and the pull are along the normal, for the centre of mass of the kicked atoms with any ligands that hung on them, less any that have broken away. Their moment is that within the PAW spheres, which hold only part of it.", "columns": ["fs", "rise_Å", "kinetic_energy_eV", "the_cell's_potential_energy_eV", "pull_back_eV_per_Å", "moment_μB"], "rows": [[10.07, 0.51, 4.35, 0.68, 2.0, 0.0], [21.82, 1.05, 3.28, 1.69, 1.82, 0.0], [35.43, 1.58, 2.42, 2.5, 1.46, 0.01], [48.54, 2.02, 1.84, 3.05, 1.14, 0.01], [65.38, 2.52, 1.35, 3.49, 0.77, 0.13], [85.03, 3.02, 1.06, 3.73, 0.49, 0.28], [107.48, 3.52, 0.84, 3.85, 0.38, 0.36]], "hardest_pull_eV_per_Å": 2.05, "at_a_rise_of_Å": 0.78, "as_Cl_comes_clear": {"angle_from_the_normal_deg": 4, "kinetic_energy_of_its_sideways_motion_eV": 0.0, "kinetic_energy_of_the_slab_eV": 0.3, "largest_move_of_an_atom_of_the_slab_Å": 0.47}}, "least_energy_of_a_particle_that_could_give_the_kick": {"about": "By the kinematics of one elastic head-on collision, from the r²SCAN threshold. They hold only for one direct hit from behind the atom, as by an electron that has crossed a thin foil, and aren't thresholds for a plasma's ions.", "an_ion_eV": {"He": 13.3, "Ne": 5.24, "Ar": 4.86, "Kr": 5.8, "Xe": 7.24}, "an_electron_keV": 73.1}, "tests_of_the_method": {"The frozen removal energy in r²SCAN on a shifted 3×3 mesh": {"eV": 4.69, "difference_eV": 0.0, "difference_%": 0.0}}, "structure": {"about": "In Å, with atoms counted from 0.", "cell": [[10.347, 0.0, 0.0], [-5.174, 8.961, 0.0], [0.0, 0.0, 24.0]], "symbols": ["Ti", "Ti", "Ti", "Ti", "Ti", "Ti", "Ti", "Ti", "Ti", "Ti", "Ti", "Ti", "N", "N", "N", "N", "N", "N", "N", "N", "N", "N", "N", "N", "Ti", "Ti", "Ti", "Ti", "Ti", "Ti", "Ti", "Ti", "Ti", "Ti", "Ti", "Ti", "O", "O", "O", "O", "O", "O", "O", "O", "O", "O", "O", "O", "N", "N", "N", "N", "N", "N", "N", "N", "N", "N", "N", "N", "Ti", "Ti", "Ti", "Ti", "Ti", "Ti", "Ti", "Ti", "Ti", "Ti", "Ti", "Ti", "N", "N", "N", "N", "N", "N", "N", "N", "Ti", "Ti", "Ti", "Ti", "Ti", "Ti", "Ti", "Ti", "Ti", "Ti", "Ti", "Ti", "N", "Cl", "Cl", "Cl", "Cl", "Cl", "Cl", "Cl", "Cl", "Cl"], "positions": [[-1.725, 2.987, 2.95], [-1.725, 5.974, 2.95], [-4.312, 7.468, 2.95], [0.862, 1.494, 2.95], [0.862, 4.481, 2.95], [3.449, 0.0, 2.95], [3.449, 2.987, 2.95], [3.449, 5.974, 2.95], [0.862, 7.468, 2.95], [6.036, 1.494, 2.95], [6.036, 4.481, 2.95], [8.623, 0.0, 2.95], [0.0, 2.987, 4.17], [0.0, 5.974, 4.17], [-2.587, 7.468, 4.17], [2.587, 1.494, 4.17], [2.587, 4.481, 4.17], [5.174, 0.0, 4.17], [5.174, 2.987, 4.17], [5.174, 5.974, 4.17], [2.587, 7.468, 4.17], [7.761, 1.494, 4.17], [-2.587, 4.481, 4.17], [0.0, 0.0, 4.17], [-0.862, 1.494, 5.389], [-0.862, 4.481, 5.389], [-3.449, 5.974, 5.389], [1.725, 0.0, 5.389], [1.725, 2.987, 5.389], [-0.862, 7.468, 5.389], [4.312, 1.494, 5.389], [4.312, 4.481, 5.389], [1.725, 5.974, 5.389], [6.898, 0.0, 5.389], [6.898, 2.987, 5.389], [4.312, 7.468, 5.389], [6.898, 2.987, 2.0], [6.898, 0.0, 2.0], [4.312, 7.468, 2.0], [4.312, 4.481, 2.0], [4.312, 1.494, 2.0], [1.725, 5.974, 2.0], [1.725, 2.987, 2.0], [1.725, 0.0, 2.0], [-0.862, 7.468, 2.0], [-0.862, 4.481, 2.0], [-0.862, 1.494, 2.0], [-3.449, 5.974, 2.0], [0.856, 1.486, 6.63], [0.853, 4.472, 6.625], [-1.71, 5.971, 6.631], [3.454, 0.0, 6.63], [3.45, 2.995, 6.632], [0.873, 7.48, 6.628], [6.03, 1.493, 6.63], [6.026, 4.49, 6.624], [3.45, 5.968, 6.637], [8.615, 0.001, 6.634], [-1.719, 2.987, 6.635], [-4.301, 7.459, 6.629], [5.19, 8.906, 7.796], [0.025, 2.971, 7.786], [7.695, 4.472, 7.802], [-2.567, 7.443, 7.886], [2.568, 1.514, 7.872], [0.037, 6.024, 7.79], [0.013, 8.969, 7.892], [5.195, 2.959, 7.794], [2.513, 4.489, 7.815], [2.621, 7.447, 7.898], [7.713, 1.509, 7.826], [5.18, 6.022, 7.822], [1.735, 0.0, 9.058], [-0.861, 7.466, 9.07], [4.303, 1.499, 9.059], [1.715, 5.971, 9.113], [6.886, 0.033, 9.097], [6.888, 2.995, 9.048], [4.321, 7.488, 9.115], [-3.399, 5.966, 9.08], [-4.279, 7.431, 10.17], [0.888, 1.438, 10.245], [-1.788, 2.997, 10.302], [-1.655, 5.996, 10.272], [3.45, -0.002, 10.336], [0.903, 4.44, 10.167], [0.866, 7.5, 10.183], [5.986, 1.591, 10.243], [3.385, 2.928, 10.233], [3.456, 5.981, 10.324], [8.592, 0.019, 10.188], [6.115, 4.507, 10.216], [1.712, 2.958, 9.066], [-0.73, 4.477, 11.942], [-0.874, 1.424, 11.939], [7.694, -1.337, 11.999], [-3.501, 3.068, 12.053], [2.518, 4.37, 12.006], [5.337, 5.969, 12.013], [1.656, -0.089, 12.027], [-0.763, 7.444, 12.042], [4.27, 1.577, 12.056]], "held_atoms": [0, 1, 2, 3, 4, 5, 6, 7, 8, 9, 10, 11, 12, 13, 14, 15, 16, 17, 18, 19, 20, 21, 22, 23, 24, 25, 26, 27, 28, 29, 30, 31, 32, 33, 34, 35, 36, 37, 38, 39, 40, 41, 42, 43, 44, 45, 46, 47], "kicked_atoms": [96], "direction_of_the_kick": [0, 0, 1], "moves_of_over_0.2_Å_by_the_end_of_the_trial_at_5.047_eV": {"Cl 96": [0.08, 0.08, 3.7], "Cl 101": [0.41, 0.21, 0.06]}}, "run_times": ["r²SCAN relaxation in VASP (102 atoms): 2,553 s on 32 vCPUs (AMD EPYC).", "single point in VASP (r²SCAN), 7 runs (101 to 102 atoms): 678 to 4,064 s each on 32 vCPUs (AMD EPYC, Intel Xeon).", "single points of a free atom or molecule in VASP, in several spin states (r²SCAN) (1 atoms): 31 s on 16 vCPUs (AMD EPYC).", "a leg of a r²SCAN trajectory in VASP, 11 runs (102 atoms): 4,630 to 9,850 s each on 32 vCPUs (AMD EPYC, Intel Xeon).", "single points in VASP (r²SCAN, r²SCAN+rVV10, PBEsol, RPBE), 2 runs (101 to 102 atoms): 1,677 to 1,869 s each on 32 vCPUs (AMD EPYC).", "single points of a free atom or molecule in VASP, in several spin states (r²SCAN, r²SCAN+rVV10, PBEsol, RPBE) (1 atoms): 41 s on 16 vCPUs (AMD EPYC).", "r²SCAN single point in VASP, with Bader's charges by critic2 (102 atoms): 1,315 s on 32 vCPUs (Intel Xeon)."]}